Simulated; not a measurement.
{"formula": "NbAl3", "space_group": "I4/mmm", "property": "relaxed structure and ground state", "method": {"name": "r²SCAN+D4", "program": "dft", "in_general": "The crystal is relaxed with density functional theory in a plane-wave PAW code, using r²SCAN+D4, with spin. That is r²SCAN, a meta-GGA functional, with the D4 correction for dispersion forces. DFT starts from a learned potential's guess (PET-MAD or PET-OMat) where that lies near the starting structure, and from the starting structure too where the guess goes far. A few collinear magnetic orders are tried wherever a moment survives, and the relaxation keeps the starting symmetry unless such an order lowers it. All this is at 0 K, for perfectly ordered crystals, without zero-point energy, spin–orbit coupling or a Hubbard U. D4 adds an attraction between pairs of atoms, whose strength goes by their elements, their numbers of neighbours and their estimated charges, and a term for triples. For many elements the pairs' strength can change abruptly with the number of neighbours, which put steps of up to 40 meV per atom in the energies of their measured crystals as we scaled the cells. Such steps turned up with Be, Na, Mg, K, Ca, Cr, Mn, Fe, Co, Ni, Rb, Sr, Tc, Ru, Pd, In, Sn, Cs, Ba, Eu, Re, Os, Tl and Pb, though seldom with some of them. Smaller ones, of up to about 7 meV per atom, also turned up with some of the other elements, most often Mo and W."}, "structure": {"cell": {"a": 3.824, "c": 8.552}, "sites": [["Nb", "2a", 0, 0, 0], ["Al", "2b", 0, 0, 0.5], ["Al", "4d", 0, 0.5, 0.25]], "relaxed_in": "r²SCAN+D4", "starting_structure": "a calculated one from the Materials Project", "before_relaxation": {"space_group": "I4/mmm", "cell": {"a": 3.834, "c": 8.585}, "sites": [["Nb", "2a", 0, 0, 0], ["Al", "2b", 0, 0, 0.5], ["Al", "4d", 0, 0.5, 0.25]]}}, "values": {"volume_Å3_per_atom": 15.63, "density_g_per_cm3": 4.62, "formation_energy_eV_per_atom": -0.485, "band_gap_eV": 0.0, "magnetic_order": "none"}, "notes_on_the_results": {"notes": ["Relaxed NbAl₃: space group I4/mmm, 4 atoms in the primitive cell, 15.63 Å³ per atom, 4.62 g/cm³", "Neighbours: Nb has 12 Al (4 at 2.70 and 8 at 2.87 Å) [cuboctahedron]. Al1 has 4 Nb at 2.70 Å and 8 Al at 2.87 Å [cuboctahedron]. Al2 has 8 Al (4 at 2.70 and 4 at 2.87 Å) and 4 Nb at 2.87 Å [cuboctahedron]. The shortest Nb–Nb distance is 3.82 Å.", "Formation energy: −0.485 eV per atom, from bcc Nb (space group Im-3m) and fcc Al (space group Fm-3m).", "Magnetism: no moments survive from a start with parallel spins.", "Band gap (r²SCAN+D4): none, as the valence and conduction bands overlap, by at least 0.33 eV. The density of states at the Fermi level, averaged over about 0.1 eV, is 0.13 per eV per atom."]}, "run_times": {"this_calculation": ["r²SCAN+D4 single point, 3 runs (4 atoms): from 4 s (512 k-points, light settings) to 6 s (147 k-points, spin-polarised) on 4 vCPUs (AMD EPYC), summing to 15 s.", "r²SCAN+D4 relaxation (4 atoms, 600 k-points, 5 steps): 10 s on 4 vCPUs (AMD EPYC).", "r²SCAN+D4 relaxation (4 atoms, 3,456 k-points, 4 steps): 7 s on 16 vCPUs (AMD EPYC).", "r²SCAN+D4 single point with band energies, 3 runs (4 atoms, 800 k-points): from 4 s (bands at 27 k-points) to 6 s (bands at 301 k-points) on 4 vCPUs (AMD EPYC), summing to 14 s.", "r²SCAN+D4 single point with band energies (4 atoms, 800 k-points, bands at 970 k-points): 4 s on 16 vCPUs (AMD EPYC).", "Together these used 5.5 vCPU-minutes."]}}